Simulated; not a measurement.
{"formula": "La2CoGe3", "space_group": "P6/mmm", "property": "electric field gradients and quadrupole couplings", "method": {"name": "r²SCAN", "program": "dft", "known_error": "In our tests on 74 crystals, none a known magnet or with a U, 83 quadrupole couplings lay typically 10% from the measured ones, but small ones can be far off, and in four salts with nearly degenerate d orbitals Fe's Mössbauer splittings were mostly 1.6 to 3 times too large."}, "notes": ["The gradients are for atoms at rest. Vzz is the tensor's principal value of largest size. A coupling is the size of eQVzz/h, for the isotope's tabulated quadrupole moment Q (Stone, IAEA, INDC(NDS)-0833, 2021). A site's number counts its element's sites in the structure's order.", "The remaining notes are on the crystal's structure and ground state.", "r²SCAN puts the magnetic metals Cr, Fe and Co too low in energy beside many of their compounds, so one that has been made can seem unstable, most of all where that element is among its competing phases.", "r²SCAN can give a metal moments that are too large, or that the real one lacks, and can choose the wrong order."], "caution": "Some of these results are doubtful; see the notes after them.", "structure": {"cell": {"a": 8.403, "c": 4.388}, "sites": [["La", "1a", 0, 0, 0], ["La", "3f", 0.5, 0, 0], ["Co", "2d", "1/3", "2/3", 0.5], ["Ge", "6m", 0.1733, 0.3466, 0.5]], "relaxed_in": "r²SCAN", "starting_structure": "a calculated one, made by putting other elements into a structure from the Materials Project or the Crystallography Open Database and relaxing it with the learned potential PET-OMat"}, "values": {"sites": {"La1": {"Vzz_1e21_V_per_m2": 3.24, "asymmetry": 0.19, "isotope": "139La", "quadrupole_coupling_size_MHz": 16.1, "highest_NQR_line_MHz": 3.44}, "La2": {"Vzz_1e21_V_per_m2": 4.5, "asymmetry": 0.35, "isotope": "139La", "quadrupole_coupling_size_MHz": 22.4, "highest_NQR_line_MHz": 4.74}, "Co": {"Vzz_1e21_V_per_m2": -8.14, "asymmetry": 0.54, "Vzz_axis": "at right angles to c", "isotope": "59Co", "quadrupole_coupling_size_MHz": 82.6, "highest_NQR_line_MHz": 17.2}, "Ge": {"Vzz_1e21_V_per_m2": 9.12, "asymmetry": 0.18, "isotope": "73Ge", "quadrupole_coupling_size_MHz": 43.2, "highest_NQR_line_MHz": 7.18}}}, "ground_state": {"method": "r²SCAN", "program": "dft", "energy_above_hull_meV_per_atom": 8, "magnetic_order": "antiferromagnetic"}, "notes_on_the_results": {"notes": ["By Löwdin's projections, Co's d orbitals hold 7.89 electrons, and dxy + dx²−y² − (dxz + dyz)/2 − dz² is −0.23, with z along the axis of Vzz. These counts move charge from anions to cations, so they compare only between sites with like neighbours, and to about 0.03 electron. A positive imbalance makes Vzz more positive, but uneven p orbitals, which aren't counted, often outweigh it.", "At La1, La2 and Ge, a coarser mesh of k-points may change the gradient by up to a quarter, or by 0.04 × 10²¹ V/m² where it is small.", "The gradients are those of the magnetic state, whose order, uneven filling of the orbitals or slight distortion can give a site a gradient or an asymmetry that the structure's symmetry forbids. Where it makes a site's atoms differ, the largest is given. Vzz runs from +2.30 to +4.50 at La2 and from +8.67 to +9.12 at Ge. An NQR line leaves out the hyperfine field of that order, which would split it.", "The remaining notes are on the crystal's structure and ground state.", "In its magnetic order, a distortion shifts atoms by up to 0.05 Å, which is averaged out in the structure that is given."]}, "run_times": {"this_property": ["r²SCAN single point with electric field gradients, 2 runs (24 atoms, spin-polarised): 95 s (180 k-points) and 2.5 min (384 k-points) on 16 vCPUs (Intel Xeon).", "r²SCAN single point (24 atoms, 216 k-points, spin-polarised): 2.4 min on 16 vCPUs (Intel Xeon).", "Together these used 1.7 vCPU-hours."]}}